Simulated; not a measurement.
{"formula": "DyCd3", "space_group": "Cmcm", "property": "surface energy and work function", "of": {"face": "(0 1 0)", "termination": "2 Cd, with Dy at 0.48 Å beneath it as cut"}, "method": {"name": "r²SCAN on a slab", "program": "our DFT code", "known_error": "In our r²SCAN tests, work functions were 0.2 eV too low on average and up to 0.7 (37 faces of 16 crystals), and five elements' mean surface energies within 21% of measurement; compounds' are untested."}, "notes": ["The surface stress is rough: in our test on one face of a metal, it went from 0.8 to 1.9 N/m with the mesh and the thickness.", "The cut breaks 23.5 Cd–Cd (3.15 to 3.28 Å) and 11.8 Dy–Cd (3.21 Å) bonds per nm², for the two new faces together.", "The slab is bare and stoichiometric. A learned potential (PET-OMat) chose its cut and starting positions, from which r²SCAN relaxed it. A reconstruction may have been missed, and no other thickness was tried.", "The remaining notes are on the crystal's structure and ground state.", "Dy is calculated as trivalent, with its 4f electrons held in the core, so their moment and levels are left out. Its PAW file is pslibrary's, regenerated with an added f projector that was set by agreement with VASP."], "structure": {"cell": {"a": 7.039, "b": 10.879, "c": 4.83}, "sites": [["Dy", "4c", 0, 0.1376, 0.25], ["Cd", "4c", 0, 0.6743, 0.25], ["Cd", "8g", 0.2157, 0.4067, 0.25]], "relaxed_in": "r²SCAN", "starting_structure": "a calculated one from the Materials Project", "slab": {"atoms": 24, "thickness_A": 16.3, "surface_cell": {"a": 4.83, "b": 7.04, "gamma": 90.0}}}, "values": {"surface_energy_J_per_m2": 0.94, "work_function_eV": 3.97, "tensile_surface_stress_averaged_over_directions_N_per_m": 0.7, "outer_atoms_move_out_from_slab_middle_A": {"Cd": -0.09}}, "ground_state": {"method": "r²SCAN", "program": "our DFT code", "energy_above_hull_meV_per_atom": 0, "magnetic_order_without_4f_moments": "none"}, "notes_on_the_results": {"notes": ["Another cut of this face gives 0.95 J/m²."]}, "run_times": {"this_property": ["The learned potential PET-OMat, first guess at the structure, which DFT may not use (8 atoms): 8 s on 4 vCPUs (AMD EPYC).", "The learned potential PET-OMat, screening and relaxations of candidate slabs, 3 runs (at most 112 atoms): from 34 s (1 face) to 2.3 min (12 faces) on 16 vCPUs, summing to 3.7 min.", "Our DFT code, r²SCAN relaxation in a fixed cell, 4 runs (24 atoms, cell with vacuum): from 41 s (48 k-points, 4 steps) to 66 s (48 k-points, 6 steps) on 16 vCPUs, summing to 3.3 min.", "Our DFT code, r²SCAN single point, 7 runs: from 20 s (8 atoms, 1,188 k-points) to 62 s (24 atoms, 96 k-points, cell with vacuum) on 16 vCPUs, summing to 4.3 min.", "Together these used 3.0 vCPU-hours.", "These runs were for 4 cuts of its faces together."]}}